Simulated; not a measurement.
{"formula": "ZrNbW4", "space_group": "F-43m", "property": "relaxed structure and formation energy", "method": {"name": "r²SCAN", "program": "our DFT code", "known_error": "On alloys and other crystals with few anions or none in our tests, it missed measured formation enthalpies by 0.05 eV per atom and volumes by 1.5% on average. Its competing phases and elements may have used any of our builds. Put on one zero, their energies agreed within 0.13 meV per atom in nine of ten, but about one magnetic run in fifty ended in another state."}, "notes": ["A learned potential took the relaxation's first steps, and DFT finished it. No distortion of lower symmetry was looked for, except any that an order of spins or orbitals brings, so the crystal may be unstable against one.", "The values with spin–orbit coupling rest on a further run, with no atom moved. All the others leave it out. In our tests on six compounds, our DFT code and VASP differed by 0.01 eV per atom on average in the coupling's effect on the formation energy.", "The hull is built from a list of measured and predicted phases of these elements, in the same method. Most of those were relaxed by a learned potential and then loosely by DFT, which in a few left the potential's cell as it was.", "In our tests the cohesive energies of 22 transition metals missed by 0.4 eV per atom on average, and a compound carries its elements' errors in proportion.", "The states at the Fermi level are averaged over about 0.1 eV.", "The formation energy is relative to ω-Zr (lower in r²SCAN than its usual form), bcc Nb and bcc W.", "Our list of phases has no other structure of this formula, so none was compared."], "values": {"formation_energy_eV_per_atom": -0.029, "energy_above_hull_meV_per_atom": 69, "cohesive_energy_eV_per_atom": 7.36, "band_gap_eV": 0.0, "states_at_fermi_level_per_eV_per_atom": 0.43, "unenhanced_sommerfeld_coefficient_mJ_per_K2_per_mol_of_atoms": 1.02, "density_g_per_cm3": 14.18, "volume_Å3_per_atom": 17.94, "magnetic_order": "none", "formation_energy_with_spin_orbit_eV_per_atom": -0.018, "band_gap_with_spin_orbit_eV": 0.0, "states_at_fermi_level_with_spin_orbit_per_eV_per_atom": 0.47, "dimensions_of_bonding": 3, "is_polar": false, "nearest_neighbours_Å": {"W–W": 2.67, "Nb–W": 3.13, "Zr–W": 3.13}, "neighbours": {"Zr": "12 W at 3.13 Å and 4 Nb at 3.27 Å", "Nb": "12 W at 3.13 Å and 4 Zr at 3.27 Å", "W": "6 W at 2.67 Å, 3 Nb at 3.13 Å and 3 Zr at 3.13 Å [icosahedron]"}, "lowest_mixture_of_other_formulas": [{"formula": "ZrW2", "space_group": "Fd-3m", "share_of_atoms": 0.5, "formation_energy_eV_per_atom": -0.135, "structure_is_from": "the Materials Project"}, {"formula": "NbW3", "space_group": "Fm-3m", "share_of_atoms": 0.333, "formation_energy_eV_per_atom": -0.062, "structure_is_by_analogy": true}, {"formula": "NbW", "space_group": "Fd-3m", "share_of_atoms": 0.167, "formation_energy_eV_per_atom": -0.058, "structure_is_from": "OQMD"}], "energy_above_that_mixture_meV_per_atom": 69}, "structure": {"cell": {"a": 7.551}, "sites": [["Zr", "4a", 0, 0, 0], ["Nb", "4c", 0.25, 0.25, 0.25], ["W", "16e", 0.6249, 0.6249, 0.6249]], "relaxed_in": "r²SCAN", "before_relaxation": {"source": "a calculated one from the Alexandria database", "space_group": "F-43m", "cell": {"a": 7.589}, "sites": [["Zr", "4a", 0, 0, 0], ["Nb", "4c", 0.25, 0.25, 0.25], ["W", "16e", 0.6249, 0.6249, 0.6249]]}}, "notes_on_the_results": {"notes": ["No lower state came from starting with parallel spins."]}, "run_times": {"relaxation_and_ground_state": ["The learned potential PET-MAD, first guess at the structure, which DFT may not use (6 atoms): 14 s on 4 vCPUs (AMD EPYC).", "Our DFT code, r²SCAN single point, 5 runs (6 atoms): from 7 s (7×7×7 k-mesh, light settings) to 10 s (5×5×5 k-mesh, spin-polarised) on 4 vCPUs (AMD EPYC), summing to 42 s.", "Our DFT code, r²SCAN relaxation (6 atoms, 7×7×7 k-mesh, 4 steps): 8 s on 4 vCPUs (AMD EPYC).", "Our DFT code, r²SCAN single point with band energies (6 atoms, 432 k-points, bands at 72 k-points): 13 s on 4 vCPUs (AMD EPYC).", "Our DFT code, r²SCAN single point with density of states (6 atoms, 6×6×6 k-mesh, 12×12×12 k-mesh for the density of states): 10 s on 4 vCPUs (AMD EPYC).", "Our DFT code, r²SCAN+SOC single point with density of states (6 atoms, 6×6×6 k-mesh, 12×12×12 k-mesh for the density of states): 9 s on 16 vCPUs (AMD EPYC).", "Together these used 8.2 vCPU-minutes."]}}